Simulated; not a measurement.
{"series": "AlH3(N(CH3)3)* → AlH2(N(CH3)3)* + H* on RhAl(110)", "what_changes": "the layer that covers the face", "about": "These values are gathered from the members' own records, and the series may have further members that aren't given here. A pair of members is compared in the methods that have both. The methods disagree on it if two put it in opposite orders, each by more than any stated margin, and it's otherwise too close to tell if one is within that margin. Signs are counted likewise. A percentage is null where the mean size is within the margin. Agreement between methods doesn't show that they're right.", "quantities": [{"quantity": "the top above the free molecule, in eV", "methods_and_checks": ["Plane-wave PAW DFT. rev-vdW-DF2 made the structures and vibrations, from starts that learned potentials proposed, and r²SCAN+rVV10, optB88-vdW and RPBE are single points on those structures. optB88-vdW is close kin to rev-vdW-DF2, so their agreement shows little. RPBE has no dispersion, so it binds large fragments too weakly, to the slab and to each other. A star marks what is adsorbed. Energies are electronic, with no zero-point energy unless they say so. PET-MAD ran with D3 dispersion. A covered cell keeps its whole layer, and no barrier to getting through that is counted. Against 15 barriers of small molecules on Ru, Rh, Ir and NiAl, derived from measurements (three are those of functionals that match molecular beams, one of them RPBE), the mean absolute error was 0.41 eV (46% of the mean size) in rev-vdW-DF2, 0.50 (55%) in r²SCAN+rVV10, 0.35 (39%) in optB88-vdW and 0.16 (18%) in RPBE. On average rev-vdW-DF2 put the 7 from the gas 0.56 eV (77%) too low, the 5 splittings on the surface 0.29 eV (31%) too low and the 3 recombinations 0.28 eV (22%) too high. In rev-vdW-DF2, 29 differences between them of over 0.2 eV (0.87 on average) were 58% off, and 86% had the right sign. So rev-vdW-DF2 missed our pass mark (0.2 eV and 25%, with differences under 50% off and 85% right in sign). RPBE met it. Trends between faces are barely tested. No measured case had a halogen, a precursor or a large ligand, or was on Mo or a silicide. That check is of clean faces. Among spectators only two values were checked, water's binding among O on Ru and CO's barrier to burning among O on Rh (with 0.44 of a layer, against the measured 0.5), and the mean absolute error was 0.18 eV (20% of the mean size) in rev-vdW-DF2, 0.33 (37%) in r²SCAN+rVV10, 0.18 (21%) in optB88-vdW and 0.27 (30%) in RPBE. These are too few for a pass."], "members": [{"member": "none", "rev-vdW-DF2": -3.11, "r²SCAN+rVV10": -3.56, "optB88-vdW": -2.95, "RPBE": -2.17}, {"member": "CH2CHCH2*, 3 in the cell, or 3.0 a nm²", "note": "Its own record lists doubts.", "rev-vdW-DF2": -2.11, "r²SCAN+rVV10": -2.54, "optB88-vdW": -1.99, "RPBE": -0.68}, {"member": "PF3*, 3 in the cell, or 3.0 a nm²", "note": "Its own record lists doubts.", "rev-vdW-DF2": -2.98, "r²SCAN+rVV10": -3.43, "optB88-vdW": -2.88, "RPBE": -1.65}, {"member": "Cl*, 6 in the cell, or 5.9 a nm²", "note": "Its own record lists doubts. ", "rev-vdW-DF2": -2.67, "r²SCAN+rVV10": -2.98, "optB88-vdW": -2.67, "RPBE": -1.49}, {"member": "F*, 12 in the cell, or 11.9 a nm²", "note": "The saddle's mode hardly changes the reacting Al–H distance, so it's mainly another motion, such as a turn, a slide or an approach to the slab. Its own record lists doubts. ", "rev-vdW-DF2": -4.03, "r²SCAN+rVV10": -4.66, "optB88-vdW": -3.93, "RPBE": -2.81}, {"member": "Al*, 16 in the cell, or 15.8 a nm²", "note": "Its own record lists doubts.", "rev-vdW-DF2": -0.69, "r²SCAN+rVV10": -0.65, "optB88-vdW": -0.8, "RPBE": 0.05}, {"member": "Rh*, 16 in the cell, or 15.8 a nm²", "note": "Its own record lists doubts.", "rev-vdW-DF2": -3.69, "r²SCAN+rVV10": -4.23, "optB88-vdW": -3.51, "RPBE": -2.52}], "agreement": {"margin": 0.05, "all methods but RPBE": {"on_each_member's_sign": {"agree": 7, "disagree": 0}, "on_each_pair's_order": {"agree": 21, "disagree": 0}}, "all methods": {"on_each_member's_sign": {"agree": 6, "disagree": 0, "too_close_to_tell": 1}, "on_each_pair's_order": {"agree": 21, "disagree": 0}}, "r²SCAN+rVV10 against rev-vdW-DF2": {"on_each_member's_sign": {"agree": 7, "disagree": 0}, "on_each_pair's_order": {"agree": 21, "disagree": 0}, "mean_difference": -0.396, "mean_absolute_difference_as_percent_of_the_mean_size": 14.8, "mean_absolute_difference_in_changes_between_members_as_percent_of_their_mean_size": 18.3}, "optB88-vdW against rev-vdW-DF2": {"on_each_member's_sign": {"agree": 7, "disagree": 0}, "on_each_pair's_order": {"agree": 21, "disagree": 0}, "mean_difference": 0.0786, "mean_absolute_difference_as_percent_of_the_mean_size": 4.0, "mean_absolute_difference_in_changes_between_members_as_percent_of_their_mean_size": 8.9}, "RPBE against rev-vdW-DF2": {"on_each_member's_sign": {"agree": 6, "disagree": 0, "too_close_to_tell": 1}, "on_each_pair's_order": {"agree": 21, "disagree": 0}, "mean_difference": 1.14, "mean_absolute_difference_as_percent_of_the_mean_size": 41.5, "mean_absolute_difference_in_changes_between_members_as_percent_of_their_mean_size": 21.3}}}]}